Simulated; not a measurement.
{"formula": "CsGeNbS5", "space_group": "P-1", "property": "spin–orbit splittings at the band edges", "method": {"name": "r²SCAN with spin–orbit coupling", "program": "dft", "known_error": "In our tests on 11 semiconductors with no atom heavier than tellurium, r²SCAN's split-off energies were typically 5% under the measured ones (in Carrier and Wei, arXiv:cond-mat/0403409), while its gaps are usually too narrow, and its spin splittings have had only one test against measurement (Sakano et al., arXiv:1205.3005)."}, "notes": ["The bands, and so the gap, were made self-consistent with spin–orbit coupling, with no atom moved.", "The crystal has an inversion, which with time reversal keeps every level twofold, so no band's spins are split.", "Coordinates of k are in the reciprocal axes of the conventional cell.", "The remaining notes are on the crystal's structure and ground state.", "The gap in r²SCAN+rVV10 is typically 20 to 30% too narrow, by our tests."], "values": {"r²SCAN_gap_without_the_coupling_eV": 1.19, "r²SCAN_gap_with_the_coupling_eV": 1.18, "valence_top_at": "near k = (−0.02, 0.15, 0.13)", "conduction_bottom_at": "Γ", "valence_spin_splitting_meV": 0, "valence_spin_splitting_coefficient_α_eV_Å": 0, "conduction_spin_splitting_meV": 0, "conduction_spin_splitting_coefficient_α_eV_Å": 0}, "structure": {"cell": {"a": 7.098, "b": 7.196, "c": 9.173, "alpha": 69.38, "beta": 77.68, "gamma": 73.93}, "sites": [["Cs", "2i", 0.089, 0.3675, 0.319], ["Ge", "2i", 0.4795, 0.7039, 0.3752], ["Nb", "2i", 0.2642, 0.9592, 0.9939], ["S", "2i", 0.0674, 0.7727, 0.9663], ["S", "2i", 0.1949, 0.8717, 0.29], ["S", "2i", 0.2801, 0.1331, 0.7043], ["S", "2i", 0.4289, 0.6153, 0.6404], ["S", "2i", 0.4261, 0.2467, 0.9972]], "relaxed_in": "r²SCAN+rVV10", "starting_structure": "a calculated one from the Open Quantum Materials Database"}, "ground_state": {"method": "r²SCAN+rVV10", "program": "dft", "energy_above_hull_meV_per_atom": 10, "magnetic_order": "none"}, "notes_on_the_results": {"notes": ["Without the coupling, neither edge is a threefold level that lies clear of the other bands, so no split-off energy is given."]}, "run_times": {"this_property": ["r²SCAN single point (16 atoms, 24 k-points): 14 s on 4 vCPUs (Intel Xeon).", "r²SCAN single point (16 atoms, 112 k-points): 17 s on 16 vCPUs (Intel Xeon).", "r²SCAN single point with band energies, 2 runs (16 atoms, 24 k-points): 8 s (bands at 45 k-points) and 22 s (bands at 104 k-points) on 16 vCPUs (Intel Xeon).", "r²SCAN single point with band energies (16 atoms, 24 k-points, bands at 15 k-points): 19 s on 4 vCPUs (Intel Xeon).", "r²SCAN+SOC single point with band energies (16 atoms, 24 k-points, with a search for the band edges over many further k-points): 15 s on 16 vCPUs (Intel Xeon).", "Together these used 19 vCPU-minutes."]}}